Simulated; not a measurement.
{"material": "amorphous Sr₀.₈La₀.₂O₀.₈N₀.₂ on monolayer MoS₂", "family": "amorphous insulators on monolayer channels", "design": {"channel": "MoS2", "host": "Sr", "guest": "La", "share": 0.2, "nitrogen": 0.2}, "what": "band alignment of amorphous Sr₀.₈La₀.₂O₀.₈N₀.₂ and monolayer MoS₂, as the mean of 16 stacks", "method": "A stack is periodic, with one perfect trigonal prismatic sheet of 12 formula units between the two faces of a film of the insulator. The film was melted and quenched alone by the learned potential PET-MAD, with every mass set to 25 u, and four hydrogens on each face, which extra anions balance (two H₂O in an oxide). Restraints kept it within 21 Å, the anions apart, and each hydrogen on an anion near its face. That potential, with D3's dispersion, laid the sheet on the film and set the stack's height. Then r²SCAN+rVV10 relaxed its atoms for up to about eight steps at Γ, and r²SCAN at one other k-point lined up the sheet and the film's middle by the potentials at their atoms. The insulator's edges are medians over 6 cells of the glass alone, which PET-MAD quenched and r²SCAN relaxed. They are from PBE0 with 1/ε∞ of exact exchange, in one snapshot of PET-MAD's zero-point and 300 K vibrations. The sheet is cut from the 2H crystal, as r²SCAN+rVV10 relaxes that. Its edges are the free sheet's in HSE06, each moved as spin–orbit coupling moves r²SCAN's. The code is our DFT code, but for the crystal, the spin–orbit shifts and the glass's ε∞, which are VASP's. The optical permittivity is from r²SCAN in VASP.", "check_against_measurements": {"summary": "This method failed its check, against 20 barriers for holes by photoemission on MoS₂ and WS₂ of one or more layers. A change of insulator was 1.31 eV off (root mean square), where 0.5 was allowed and predicting no change gives 1.28. The values were 1.0 eV off, and the worst, one each of TiO₂ and ZnO, 2.5 eV. Three changes of channel on silica were 0.95 eV off, against 0.57. Six conduction edges by internal photoemission were from 0.4 eV too low to 1.4 eV too high. These figures are from before hydrogen was tethered to the anions in the melt. The channel's gap, which the barrier for electrons subtracts, is unchecked, as are the density, the permittivity and the bonds.", "properties": {}}, "caveats": ["The barriers rest on the dipoles of the film's faces, which the potential and the assumed amount of hydrogen set, and the standard errors leave that out. The potential feels no long-range field, and nothing keeps a film unpolarised. So a stack's barriers are for the film's middle, between faces whose own can differ by 2 eV. An insulator that is grown on a sheet may meet it quite differently, and its screening of the sheet's gap isn't included.", "A stack has a gap if r²SCAN gives it over 0.3 eV at its one k-point. The others are averaged in, and the mean is unsound if they are the majority.", "By our own rule, a cell is partly crystallised if its cations' strongest Bragg peak is over half a perfect crystal's. Glassy ones have 0.15 to 0.4 of it, and some lie between.", "The hybrid's gaps of these glasses can miss those of real films by about 2 eV either way. Silica's is 9.9 eV against a measured 8.9 (Afanas'ev and Stesmans, 2000).", "The quick quench leaves defects in some films, such as molecules of water, or silicon with under four anions."], "caution": "Some of these results are doubtful; see the notes after them.", "percent_of_stacks_with_a_gap": 0.0, "channel_gap_ev": 2.088, "values": {"electron_barrier_ev": null, "hole_barrier_ev": null, "insulator_gap_ev": 2.095}, "standard_errors_of_sampling": {"electron_barrier_ev": 0.08, "hole_barrier_ev": 0.098, "insulator_gap_ev": 0.096}, "standard_deviation_between_stacks_ev": 0.275, "with_the_glass_edges_from": {"r2scan": {"electron_barrier_ev": null, "hole_barrier_ev": null}, "hse06": {"electron_barrier_ev": null, "hole_barrier_ev": null}, "dielectric_dependent_pbe0_at_rest": {"electron_barrier_ev": null, "hole_barrier_ev": null}}, "partly_crystallised_but_counted_with_the_rest": {"stacks": "11 of 16", "cells_of_the_glass": "1 of 6"}, "estimate_for_four_sheets": {"how": "No such stack was calculated. Four free sheets' edges are placed by the potentials at their outermost sheet's atoms, in the monolayer's line-up. They are from a 6×6 k-mesh, which can widen the gap by about 0.1 eV.", "electron_barrier_ev": null, "hole_barrier_ev": null, "channel_gap_ev": 1.541}, "definitions": "The barrier for holes is the channel's valence edge less the insulator's, and that for electrons is the insulator's conduction edge less the channel's. By our own rule, the glass's valence edge passes over one filled level for every 20 anions, which in oxides usually puts it 0.2 to 0.7 eV under the highest, and with nitrogen can put it further. Its conduction edge passes over up to as many empty levels that are spread over fewer than ten atoms.", "notes_on_the_results": {"caveats": ["Half or more of this design's stacks partly crystallised, so its mean barriers aren't those of a wholly amorphous insulator."], "why_null": "Most of this design's stacks have no gap, so charge can cross their interfaces and pin the line-up. The mean barriers are left null, as are those of each stack with no gap."}, "run_times": ["r²SCAN and HSE06 on the channel in our DFT code, 2 runs (3 to 12 atoms): 8 to 30 s each on 16 vCPUs (AMD EPYC, Intel Xeon).", "melt, quench and vibrations of the glass with PET-MAD, 6 runs (100 atoms): 963 to 1,903 s each on 4 vCPUs (AMD EPYC, Intel Xeon).", "r²SCAN relaxation of the glass in our DFT code, 6 runs (100 atoms): 380 to 931 s each on 16 vCPUs (AMD EPYC, Intel Xeon).", "levels of the glass in our DFT code, once with HSE06 and twice with dielectric-dependent PBE0, 6 runs (100 atoms): 345 to 885 s each on 16 vCPUs (AMD EPYC, Intel Xeon).", "melt and quench of the film with PET-MAD, 16 runs (122 atoms): 843 to 2,478 s each on 4 vCPUs (AMD EPYC, Intel Xeon).", "relaxation of the sheet on the film with PET-MAD and D3, 16 runs (158 atoms): 174 to 564 s each on 4 vCPUs (AMD EPYC, Intel Xeon).", "r²SCAN+rVV10 relaxation of the stack in our DFT code, 16 runs (158 atoms): 90 to 187 s each on 16 vCPUs (AMD EPYC, Intel Xeon)."]}